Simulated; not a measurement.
{"formula": "MnCu5In2", "space_group": "P4/mmm", "property": "orbital make-up of the electronic states", "method": {"name": "r²SCAN, with Löwdin's projections of the states", "program": "our DFT code", "known_error": "In our tests on 61 crystals, our DFT code and VASP agreed within 0.05 eV on a centre and 1 point on a share nine times in ten, but another choice of orbitals often changes a share by 10 to 60% of itself, and typically moves a centre by 0.1 eV, or by 0.3 for an early metal's d and 0.7 for a metal's p."}, "notes": ["Our DFT code projects the states on free atoms' orbitals, made orthogonal by Löwdin's method, and our own script averages over energy, so counts and shares are approximate.", "A shell's centre is the mean energy of the middle 80% of its filled states, over all its element's atoms, and its marks are the means around their 10% and 90% points. Its count includes its share of the bonds, so a formally empty shell has one too.", "Energies are from the Fermi level, and states are counted down to −12 eV, or −17 for In 5s and In 5p. A shell may have gaps between its marks, so its centre is a mean and needn't be a level. Weight in a distant band can pull a mark far out, and the centre too.", "Densities of states are of both spins, and are converged to about 5%, except beside narrow peaks and in dips. Those at the Fermi level are averaged over about 0.1 eV, so beside a steep edge they take in its tail.", "The rest of the states lies in shells that aren't named, such as most elements' outer s, or in no orbital, as between the atoms. Most metals' empty p shells aren't projected on, so their neighbours' counts and shares take in part of that weight.", "These states are calculated without spin–orbit coupling, which would split In 5p.", "The remaining notes are on the crystal's structure and ground state.", "r²SCAN can give a metal moments that are too large, or that the real one lacks, and can choose the wrong order."], "caution": "The crystal's structure or ground state is in some doubt; see the notes after the results.", "values": {"filled_shells": {"Mn 3d": {"electrons_per_atom": 5.6, "centre_eV": -3.33, "lower_mark_eV": -4.8, "upper_mark_eV": -1.5}, "Cu 3d": {"electrons_per_atom": 9.8, "centre_eV": -3.3, "lower_mark_eV": -4.4, "upper_mark_eV": -2.3}, "In 5s": {"electrons_per_atom": 1.3, "centre_eV": -6.63, "lower_mark_eV": -9.1, "upper_mark_eV": -1.6}, "In 5p": {"electrons_per_atom": 3.0, "centre_eV": -3.58, "lower_mark_eV": -6.8, "upper_mark_eV": -0.7}}, "states_at_the_fermi_level_per_eV_per_atom": 0.25, "mean_states_per_eV_per_atom_in_ranges_from_the_fermi_level": {"−1.5 to 0 eV": 0.36, "−0.3 to 0 eV": 0.28, "0 to 0.3 eV": 0.24, "0 to 1.5 eV": 0.31}, "shares_at_the_fermi_level_percent": {"In 5p": 36, "Mn 3d": 20, "Cu 3d": 18, "In 5s": 5, "the rest": 21}, "states_at_the_fermi_level_per_eV_per_atom_of_its_element": {"Mn 3d": 0.4, "Cu 3d": 0.07, "In 5s": 0.05, "In 5p": 0.35}}, "structure": {"cell": {"a": 4.362, "c": 6.008}, "sites": [["Mn", "1a", 0, 0, 0], ["Cu", "1d", 0.5, 0.5, 0.5], ["Cu", "4i", 0, 0.5, 0.2564], ["In", "1b", 0, 0, 0.5], ["In", "1c", 0.5, 0.5, 0]], "relaxed_in": "r²SCAN", "starting_structure": "a calculated one from the Open Quantum Materials Database"}, "ground_state": {"method": "r²SCAN", "program": "our DFT code", "energy_above_hull_meV_per_atom": 54, "magnetic_order": "antiferromagnetic"}, "notes_on_the_results": {"notes": ["Within 1.5 eV of the Fermi level the density of states, per eV and atom and averaged over about 0.1 eV, is highest (0.60) at the upper end of that range. Within 1.5 eV of the Fermi level it is lowest (0.23) at +0.20 eV.", "The remaining notes are on the crystal's structure and ground state.", "Against the structure on which the magnetic orders were first compared, the lowest one's relaxation strains the crystal by up to 1.0%."]}, "run_times": {"this_property": ["Our DFT code, r²SCAN single point with density of states (16 atoms, 192 k-points, 1,350-point k-mesh for the density of states, spin-polarised): 35 s on 16 vCPUs (AMD EPYC)."]}}